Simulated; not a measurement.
{"formula": "BiSb3Te3S3", "space_group": "Cm", "property": "Raman spectrum", "method": {"name": "harmonic modes at Γ, from force constants by displacements in r²SCAN+rVV10, and Born charges and Raman tensors by perturbation theory in r²SCAN, with Placzek's formula for a powder's areas at 532 nm and 300 K, off resonance", "program": "The DFT code, with our own scripts for the modes, their symmetries and their areas", "known_error": "In our tests on 40 insulators, half of 110 measured Raman lines were met within 1.4%, and nine in ten within 7%; none of those crystals had an imaginary mode at Γ."}, "notes": ["Strongest means of largest area. Widths aren't calculated, and a narrow line may stand taller.", "A mode whose frequency is imaginary or zero has no Raman strength.", "Only a few kinds of bond are examined in naming a mode's motion, so it may also stretch others.", "A negative frequency is an imaginary one.", "The vibrations are calculated without spin–orbit coupling, which can shift them with such heavy atoms.", "Stability away from Γ wasn't calculated.", "The remaining notes are on the crystal's structure and ground state.", "The ground state's two gaps alone don't show whether spin–orbit coupling has inverted the bands.", "Without spin–orbit coupling, the gap in r²SCAN+rVV10 of a compound of Pb, Bi or Po can be far wider than the real one, as it is in PbTe and Bi₂Te₃.", "With spin–orbit coupling a gap in r²SCAN+rVV10 is usually too narrow, unless the bands are inverted, so it needn't be nearer the real one than the gap without."], "caution": "Some of these results are doubtful; see the notes after them.", "structure": {"cell": {"a": 20.288, "b": 4.116, "c": 7.189, "beta": 97.54}, "sites": [["Bi", "2a", 0, 0, 0], ["Sb", "2a", 0.1739, 0, 0.3884], ["Sb", "2a", 0.4909, 0, 0.5049], ["Sb", "2a", 0.6637, 0, 0.9106], ["Te", "2a", 0.4063, 0, 0.7968], ["Te", "2a", 0.757, 0, 0.5866], ["Te", "2a", 0.9064, 0, 0.3058], ["S", "2a", 0.0842, 0, 0.715], ["S", "2a", 0.2341, 0, 0.0977], ["S", "2a", 0.5848, 0, 0.1845]], "relaxed_in": "r²SCAN+rVV10", "starting_structure": "a calculated one, made by putting other elements into a structure from the Materials Project or the Crystallography Open Database and relaxing it with the learned potential PET-OMat"}, "values": {"lines_allowed_by_symmetry": 27, "strongest_line_cm-1": null, "strongest_line_percent_of_area": null, "strongest_line_efficiency_1e-9_per_cm_per_sr": null, "total_efficiency_1e-9_per_cm_per_sr": null, "lines": [{"frequency_cm-1": -48, "symmetry": "A″", "area_percent_of_strongest": null, "kinetic_energy_and_motion": "Sb 70%, S 24%; stretches Sb–S"}, {"frequency_cm-1": 40, "symmetry": "A′", "area_percent_of_strongest": null, "kinetic_energy_and_motion": "Sb 54%, Te 28%"}, {"frequency_cm-1": 42, "symmetry": "A″", "area_percent_of_strongest": null, "kinetic_energy_and_motion": "Sb 56%, Te 38%"}, {"frequency_cm-1": 43, "symmetry": "A′", "area_percent_of_strongest": null, "kinetic_energy_and_motion": "Sb 50%, Te 32%, Bi 17%"}, {"frequency_cm-1": 54, "symmetry": "A″", "area_percent_of_strongest": null, "kinetic_energy_and_motion": "Bi 49%, Te 31%, Sb 19%"}, {"frequency_cm-1": 55, "symmetry": "A′", "area_percent_of_strongest": null, "kinetic_energy_and_motion": "Sb 44%, Te 35%, Bi 17%"}, {"frequency_cm-1": 65, "symmetry": "A′", "area_percent_of_strongest": null, "kinetic_energy_and_motion": "Te 51%, Sb 40%"}, {"frequency_cm-1": 76, "symmetry": "A′", "area_percent_of_strongest": null, "kinetic_energy_and_motion": "Te 50%, Bi 22%, Sb 20%"}, {"frequency_cm-1": 81, "symmetry": "A″", "area_percent_of_strongest": null, "kinetic_energy_and_motion": "S 46%, Sb 35%, Te 18%"}, {"frequency_cm-1": 83, "symmetry": "A′", "area_percent_of_strongest": null, "kinetic_energy_and_motion": "Sb 46%, Te 26%"}, {"frequency_cm-1": 98, "symmetry": "A′", "area_percent_of_strongest": null, "kinetic_energy_and_motion": "Te 44%, Sb 38%"}, {"frequency_cm-1": 98, "symmetry": "A″", "area_percent_of_strongest": null, "kinetic_energy_and_motion": "Te 59%, Bi 24%"}, {"frequency_cm-1": 110, "symmetry": "A′", "area_percent_of_strongest": null, "kinetic_energy_and_motion": "Te 53%, Bi 21%, Sb 19%"}, {"frequency_cm-1": 118, "symmetry": "A″", "area_percent_of_strongest": null, "kinetic_energy_and_motion": "Te 57%, Sb 35%"}, {"frequency_cm-1": 121, "symmetry": "A′", "area_percent_of_strongest": null, "kinetic_energy_and_motion": "Te 56%, Sb 22%"}, {"frequency_cm-1": 128, "symmetry": "A″", "area_percent_of_strongest": null, "kinetic_energy_and_motion": "Te 47%, Sb 35%, S 18%"}, {"frequency_cm-1": 137, "symmetry": "A′", "area_percent_of_strongest": null, "kinetic_energy_and_motion": "S 42%, Sb 32%, Te 22%; stretches Sb–S"}, {"frequency_cm-1": 160, "symmetry": "A′", "area_percent_of_strongest": null, "kinetic_energy_and_motion": "Te 41%, Sb 36%, S 15%"}, {"frequency_cm-1": 162, "symmetry": "A′", "area_percent_of_strongest": null, "kinetic_energy_and_motion": "S 46%, Te 24%, Sb 23%"}, {"frequency_cm-1": 174, "symmetry": "A′", "area_percent_of_strongest": null, "kinetic_energy_and_motion": "S 50%, Sb 24%, Te 24%"}, {"frequency_cm-1": 181, "symmetry": "A″", "area_percent_of_strongest": null, "kinetic_energy_and_motion": "S 94%; stretches Sb–S"}, {"frequency_cm-1": 183, "symmetry": "A′", "area_percent_of_strongest": null, "kinetic_energy_and_motion": "S 47%, Sb 25%, Te 24%"}, {"frequency_cm-1": 194, "symmetry": "A′", "area_percent_of_strongest": null, "kinetic_energy_and_motion": "S 58%, Sb 24%"}, {"frequency_cm-1": 195, "symmetry": "A″", "area_percent_of_strongest": null, "kinetic_energy_and_motion": "S 97%; stretches Sb–S"}, {"frequency_cm-1": 218, "symmetry": "A′", "area_percent_of_strongest": null, "kinetic_energy_and_motion": "S 84%; stretches Sb–S"}, {"frequency_cm-1": 224, "symmetry": "A′", "area_percent_of_strongest": null, "kinetic_energy_and_motion": "S 94%; stretches Sb–S"}, {"frequency_cm-1": 258, "symmetry": "A′", "area_percent_of_strongest": null, "kinetic_energy_and_motion": "S 83%, Sb 16%; stretches Sb–S"}], "optical_modes_by_where_symmetry_allows_them": {"Raman and infrared": "18A′ + 9A″"}, "mean_electronic_permittivity": 18.44}, "ground_state": {"method": "r²SCAN+rVV10", "program": "dft", "energy_above_hull_meV_per_atom": 31, "magnetic_order": "none"}, "notes_on_the_results": {"notes": ["In r²SCAN+rVV10 the least direct gap is only 0.33 eV, under our limit of 0.7 eV, below which a response of third order depends strongly on the gap, and may not be converged. So the lines' areas are unsettled, and nothing that rests on them counts as a value.", "Its lines under 50 cm⁻¹ aren't counted among the strongest, in the shares or in the efficiencies. They lie close to the laser's own line, and their areas go nearly as the inverse square of an unsure frequency. As calculated, and in percent of the strongest line above 50 cm⁻¹, those areas are 58 at 40, 32 at 42 and 59 at 43 cm⁻¹.", "By the unsettled areas, the line of largest area above 50 cm⁻¹, at 98 cm⁻¹ and of symmetry A′, has an efficiency of 86848 × 10⁻⁹ per cm and steradian, and 15% of the area of all the transverse lines above 50 cm⁻¹. Together, they have 584913 × 10⁻⁹ per cm and steradian.", "The line at 162 cm⁻¹ is 80% as strong as the strongest, so the calculation's error could make them change places.", "A spectrum might not resolve the strongest and the line at 98.0 cm⁻¹. As one line, they would have an efficiency of 112863 × 10⁻⁹ per cm and steradian, but only vibrations that symmetry makes equal count as one line here.", "In the vibration at 98 cm⁻¹, with the largest move of an atom taken as 0.1 Å, the first-order changes of length include −0.07 to +0.12 Å for Sb–S (2.55 to 3.06 Å long, and changing most at 2.69), +0.01 to +0.11 Å for Bi–S (2.83 to 2.89 Å long, and changing most at 2.83), −0.09 to +0.05 Å for Sb–Te (2.88 to 3.19 Å long, and changing most at 3.19) and −0.11 to +0.02 Å for Bi–Te (3.04 to 3.09 Å long, and changing most at 3.09).", "For the three strongest lines above 50 cm⁻¹ by the unsettled areas, the sites with at least 15% of the kinetic energy are: Sb3 (25%), Te3 (19%) and Te2 (18%) in the A′ line at 98 cm⁻¹; S3 (40%) in the A′ line at 162 cm⁻¹; Te3 (30%) and Sb2 (20%) in the A″ line at 128 cm⁻¹. An element's sites are numbered in the structure's order.", "With a least direct gap of only 0.33 eV in r²SCAN+rVV10, the Raman strengths are rough, and in our test a gap of 1.2 eV gave ZnO the wrong strongest line. They grow fast as a gap narrows, so any error in the gap shows in them, and a laser of 2.33 eV that is near the real gap, or above it, gives other strengths, by resonance.", "An imaginary frequency means that in r²SCAN+rVV10 the crystal would distort along that vibration. Moving the atoms along the vibration at 48i cm⁻¹ would lower the space group to P1.", "Polar modes are given at their transverse frequencies, with only the Raman area that is scattered within about 15 cm⁻¹ of those. Their longitudinal and oblique waves scatter at other frequencies, up to 265 cm⁻¹, and are left out of the lines, the total and the shares.", "The remaining notes are on the crystal's structure and ground state.", "The crystal's relaxation moved far from the starting structure."]}, "run_times": {"this_property": ["r²SCAN+rVV10 finite-difference Γ-point phonons with their ground state (10 atoms, 144 k-points): 3.7 min on 16 vCPUs (AMD EPYC).", "r²SCAN DFPT permittivity and Born charges with their ground state (10 atoms, 144 k-points, further k-points of its own for the field's response): 2.1 min on 16 vCPUs (AMD EPYC).", "r²SCAN DFPT Raman tensors and χ⁽²⁾ with their ground state (10 atoms, 36 k-points, 288-point k-mesh for the density and further k-points of its own for the field's response): 45 min on 16 vCPUs (AMD EPYC).", "Together these used 14 vCPU-hours."]}}